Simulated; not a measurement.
{"title": "A matched pair for the selective deposition of Ru: Ru(EtCp)(dmpd), with hexyne as the inhibitor, on Ru(0001) and on SiOCH", "precursor": "Ru(EtCp)(dmpd) [(2,4-dimethylpentadienyl)(ethylcyclopentadienyl)ruthenium]", "inhibitor": "hexyne [3-hexyne]", "co-reactant": "H₂ [hydrogen]", "series": ["Selective deposition: each precursor, after hexyne [3-hexyne], on two surfaces. The first is bare Ru(0001), and the second is methylated amorphous SiO₂ (a model of SiOCH), with 2.8 Si–CH₃ and 1.4 OH per nm²", "Selective deposition: Ru(EtCp)(dmpd) [(2,4-dimethylpentadienyl)(ethylcyclopentadienyl)ruthenium], after each inhibitor, on two surfaces. The first is bare Ru(0001), and the second is methylated amorphous SiO₂ (a model of SiOCH), with 2.8 Si–CH₃ and 1.4 OH per nm²"], "method": "Plane-wave PAW DFT, on periodic slabs. Learned potentials quenched any glass and proposed the poses and paths, and r²SCAN+rVV10 refined the lowest, so it gives the structures, bond lengths and charges. The other functionals' energies are single points on those structures, with hybrids only where the slab has a gap. A lower pose or path may exist, and only a few sorts of first reaction were searched. On a layer those were up to three sorts at what is left of the surface, and one attack on the inhibitor.", "known_errors": "Such calculations failed our test of whether they predict a measured selectivity. A kinetic rule, which we fixed beforehand, turned their energies into a call of growth on one surface, on the other, or with no selectivity. It was right for 22 of 50 published cases (44%), where always saying “no selectivity” is right for 25. Of the 25 selective cases it got 6 and had 3 backwards, and it called 9 of the other 25 selective. Where all the functionals agreed it was right for 19 of 38. On 24 further cases it got 11, as does that same guess. This tests the slabs, the energies and that rule together, and says nothing of any one energy's accuracy. The simpler comparisons of rates that are given here weren't tested themselves, and neither they nor the methods' agreement should be read as a forecast of whether or where a film grows. Each surface is one small, ideal patch, which is taken to stay as it is. A rate is that of the most reactive site that was found, however scarce, so a face with few such sites can seem as reactive as one with many. Steps, grain boundaries, dirt, later reactions, the precursor's decomposition in the gas and the growth of nuclei are left out, so a ratio of first steps' rates isn't a film's selectivity. This method's transition states missed our check against measurements: r²SCAN+rVV10 put 18 of 19, mostly of small molecules on silicon and metals, lower against the gas than experiments do, and was off by 0.38 eV on average (76% of their mean size, or 3.7 decades in a rate at 250 °C), and rev-vdW-DF2 by 0.30 eV (59%). A second check judged r²SCAN+rVV10's mean errors by pass marks that we fixed beforehand. Its measurements are mostly of small molecules, and its desorptions mostly of weakly bound ones, near 200 K. The 55 free-energy barriers to desorption from metals were 22% off, mostly too high, which passes, but is no better than guessing one value for all (rev-vdW-DF2 was 30% off, mostly too low, and misses). Without Au and Ag r²SCAN+rVV10's error is 32%, which would miss. The 31 on bare oxides and graphite were 18% off, which passes (rev-vdW-DF2 was 29% off, and misses). The 20 prefactors of desorption were 1.5 decades off, mostly too high, which only just passes, but is no better than guessing one value for all. The 16 free-energy barriers to a first reaction on metals were 26% off, mostly too low, which misses (rev-vdW-DF2 was 26% off, mostly too low, and misses). The 14 free-energy barriers to a layer's decomposition on metals were 51% off, mostly too high, which misses, and is no better than guessing one value for all (rev-vdW-DF2 was 50% off, and misses). The worst was four times too high, in a perfect layer that left its fragments no free site, and 3 more layers gave no value. The 10 chances that a precursor reacts at a collision were 4.2 decades off, too high in 8, which misses, and is no better than guessing one value for all (rev-vdW-DF2 was 4.0 decades off, too high in 8, and misses). About half of those references are our estimates from the dose that saturates a face, whereas the calculation is for its best site. The 12 chances that H₂ or CH₄ reacts at a collision with a metal were 1.6 decades off, too high in 12, which passes (rev-vdW-DF2 was 1.0 decades off, too high in 10, and passes). The 43 full layers' densities were 27% off, which misses. On metals the outcome was right for 42 of 43 molecules that react on heating, and 18 of 27 that leave whole, which misses. Another 5 of its slowest cases hadn't ended. No rate was checked for a precursor of Mo, Ru or Hf, on a native oxide, or for any precursor on a layer. The SiOCH slab may not be in its lowest form. ", "definitions": "Energies are electronic ones, in eV, with no zero-point term. A binding energy, a top and a reaction energy count from the surface and the molecule apart, and are negative where they lie lower. A reaction's top is its highest saddle, or what stands in for one, and its products may lie higher still. Its barrier is that top above the whole molecule's bound state, as it's given. No barrier was searched between that state and the gas or a path's start, so the desorption barrier is taken as the binding's size. A reaction's values are those of the site where its path was followed, and its product may lie lower at another. A table of the fastest reaction's rates takes each method's own fastest at each temperature. But on a layer each reaction's way in from the gas was followed too, and gives the top where it's the harder step. A layer's loss counts from the intact layer, with any co-reactant apart. It's that of one of the better-held molecules, so a weaker one may go sooner, and the last ones later. A method that has no value for it is given r²SCAN+rVV10's in the fates. Those and the uptakes are a freshly dosed layer's, before any co-reactant. A star marks what is bound to the surface, and ·H a molecule or ligand that has taken up a hydrogen.", "rates": {"about": "Rates are by transition-state theory, from each named method's energies on r²SCAN+rVV10's structures, with a value for each temperature. The spread is the range of the methods' logarithms. rev-vdW-DF2 and optB88-vdW are close kin, so their agreement shows little. Gases are ideal, with their translation, rigid rotation, symmetry number and spin. Calculated vibrations are r²SCAN+rVV10's harmonic ones, of the whole molecule and of the surface's light atoms that it engages. A small imaginary one counts as real, and any under 50 cm⁻¹ is raised to that. Estimated vibrations come from a rule of ours, which turns a gas's rigid motions into soft vibrations and is fitted to calculated ones, so their prefactors are only typical ones. On 919 calculated states, most of them outside that fit, it misses the free energy's thermal part by 12% on average (about 13-fold in a rate at 280 °C), and by far more with bulky ligands, so it's shifted to match a like calculated state where there is one. For a bulky precursor that is bonded or reacting on an insulator's layer, that shift instead comes from fits of ours to how tightly its structure is held, made on about 4,000 calculated states. With each face left out in turn, they miss those states' thermal part by 5% on average (about threefold in a rate at 250 °C). They're less sure in the most crowded states, and at a top that is no saddle. On a conductor's layer the same fits are used, and are less sure, since they were made on insulators. They're corrected there by half of their mean miss on the clean face, for that precursor or else for others. Every site is taken to cover 0.2 nm², to match the calculated one, to ignore its neighbours and to trap each molecule that strikes it while it's empty. Desorption follows from that by detailed balance. “At once” marks a constant over kT/h, about 10¹³ s⁻¹, where this theory fails and no spread is given. A reaction's rate is how fast an unreacted site is converted for good, if that were its only reaction. A product can fall back until its by-product leaves, or until a further step uses it up, which is assumed to take a second. Only the time that a site spends unreacted is counted, so a rate can exceed that step's. A layer's group that leaves as a molecule counts as lost only once it's in the gas. An H atom that splits off an arriving molecule on a metal is assumed not to return. The rate includes the wait for a molecule, so it can't exceed the collisions, and methods that all reach that limit may still differ on the barrier. Tunnelling, other conformers and a weakly bound molecule's free gliding are left out, so the spread isn't the whole error. These are single steps on an ideal face, and not rates of growth.", "celsius": [150, 250, 350], "pressures_Pa": {"precursor": 10, "inhibitor": 100, "co-reactant": 100}}, "surfaces": {"Ru(0001)": {"is": "bare Ru(0001)", "work_function_eV": {"r²SCAN+rVV10": 5.15}}, "SiOCH": {"is": "methylated amorphous SiO₂ (a model of SiOCH), with 2.8 Si–CH₃ and 1.4 OH per nm²", "note": "This is one patch of 1.5 nm² of one glass, whose sites differ from each other and from other patches'. It has strained small rings, and hollows about 5 Å deep. Its methyls are all on top, where a real low-k film also has them inside, and often pores.", "slab's_band_edges_from_the_vacuum_eV": {"r²SCAN+rVV10": {"highest_filled": -7.73, "lowest_empty": -1.43}, "HSE06-D3(BJ)": {"highest_filled": -8.57, "lowest_empty": -1.24}}}}, "precursor_on_the_clean_surfaces": {"Ru(0001)": {"cell": "1.01 nm², 64 atoms before the gas, 3×3 k-points and 510 eV", "doubts": ["Some of these results are doubtful; see the notes after them."], "whole_molecule": {"shortest_distances_Å": {"its Ru to the face's Ru": 2.6, "its C to the face's Ru": 2.1}, "its_most_stretched_bond": "Ru–C, by 100%", "bader_charge_of_the_bound_molecule_e": -0.73, "binding_energy_eV": {"r²SCAN+rVV10": -3.23, "rev-vdW-DF2": -2.71, "optB88-vdW": -2.52, "spread": "0.71 eV (22%)"}, "vibrations": "calculated", "desorption": {"log10_prefactor_per_second_at_250_C": 19.5, "log10_rate_constant_per_second": {"r²SCAN+rVV10": [-21.1, -13.4, -8.1], "rev-vdW-DF2": [-14.9, -8.3, -3.9], "optB88-vdW": [-12.7, -6.5, -2.3], "spread": [8.4, 6.9, 5.8]}}}, "fastest_reaction_by_r²SCAN+rVV10_at_250_C": {"equation": "Ru(EtCp)(dmpd) → C₁₄H₁₉Ru* + H*, by C–H scission", "doubts": ["Its top is the highest structure on the lowest way through all that DFT's search calculated, and may be no true saddle.", "Some of these results are doubtful; see the notes after them."], "sort": "scission of one of its C–H bonds", "lengths_at_its_top_Å": {"C–H, parting": 1.54}, "bader_charge_of_the_gas's_atoms_at_its_end_e": -1.09, "barrier_eV": {"r²SCAN+rVV10": 0.22, "rev-vdW-DF2": 0.22, "optB88-vdW": 0.28, "spread": "0.06 eV (27%)"}, "top_eV": {"r²SCAN+rVV10": -3.01, "rev-vdW-DF2": -2.49, "optB88-vdW": -2.24, "spread": "0.77 eV (26%)"}, "reaction_energy_eV": {"r²SCAN+rVV10": -3.53, "rev-vdW-DF2": -2.98, "optB88-vdW": -2.74, "spread": "0.79 eV (22%)"}, "vibrations": "calculated", "log10_prefactor_per_second_at_250_C": 13.0, "notes_on_the_results": {"doubts": ["An approximate top stands in for its transition state, so its rate is rough."]}}, "log10_rate_of_the_fastest_reaction_per_site_per_second": {"r²SCAN+rVV10": [4.2, 4.1, 4.1], "rev-vdW-DF2": [4.2, 4.1, 4.1], "optB88-vdW": [4.2, 4.1, 4.1], "spread": [0.0, 0.0, 0.0]}, "notes_on_the_results": {"doubts": ["The bound molecule comes within 2.5 Å of its periodic image, so its energy includes that contact.", "The bound molecule has a bond far longer than in the gas (Ru–C, by 100%), so it's only loosely called whole. Its binding, and the barriers that count from it, are those of a molecule that has already opened or partly come apart."]}}}, "inhibitor_on_the_clean_surfaces": {"Ru(0001)": {"cell": "1.01 nm², 64 atoms before the gas, 3×3 k-points and 510 eV", "whole_molecule": {"shortest_distances_Å": {"its C to the face's Ru": 2.1}, "its_most_stretched_bond": "C–C, by 18%", "bader_charge_of_the_bound_molecule_e": -0.62, "binding_energy_eV": {"r²SCAN+rVV10": -3.57, "rev-vdW-DF2": -3.21, "optB88-vdW": -3.04, "spread": "0.53 eV (15%)"}, "vibrations": "calculated", "desorption": {"log10_prefactor_per_second_at_250_C": 18.8, "log10_rate_constant_per_second": {"r²SCAN+rVV10": [-23.7, -15.5, -10.0], "rev-vdW-DF2": [-19.3, -12.0, -7.1], "optB88-vdW": [-17.3, -10.4, -5.7], "spread": [6.4, 5.1, 4.3]}}}, "fastest_reaction_by_r²SCAN+rVV10_at_250_C": {"equation": "hexyne → C₆H₉* + H*, by C–H scission", "doubts": ["Some of these results are doubtful; see the notes after them."], "sort": "scission of one of its C–H bonds", "lengths_at_its_top_Å": {"C–H, parting": 1.59}, "bader_charge_of_the_gas's_atoms_at_its_end_e": -0.98, "barrier_eV": {"r²SCAN+rVV10": 0.36, "rev-vdW-DF2": 0.35, "optB88-vdW": 0.42, "spread": "0.07 eV (19%)"}, "top_eV": {"r²SCAN+rVV10": -3.21, "rev-vdW-DF2": -2.86, "optB88-vdW": -2.62, "spread": "0.59 eV (18%)"}, "reaction_energy_eV": {"r²SCAN+rVV10": -3.83, "rev-vdW-DF2": -3.44, "optB88-vdW": -3.21, "spread": "0.62 eV (16%)"}, "vibrations": "calculated", "log10_prefactor_per_second_at_250_C": 13.2, "notes_on_the_results": {"doubts": ["By r²SCAN+rVV10 at 250 °C its H could return within a second, so its rate holds only if that H is carried off.", "Its reaction energy is that of a lower form of the product, to which no way was calculated."]}}, "log10_rate_of_the_fastest_reaction_per_site_per_second": {"r²SCAN+rVV10": [5.5, 5.4, 5.4], "rev-vdW-DF2": [5.5, 5.4, 5.4], "optB88-vdW": [5.5, 5.4, 5.4], "spread": [0.0, 0.0, 0.0]}}}, "inhibitor_layers": {"Ru(0001)": {"form": "a layer of C₆H₉ from hexyne, held by C–Ru bonds (hexyne → C₆H₉* + ½ H₂)", "molecules_in_the_cell": 5, "molecules_per_nm2": 3.2, "height_Å": 4.8, "bonds_to_the_face": {"C–Ru": {"for_each_molecule": 6.4, "mean_Å": 2.18}}, "share_of_the_face_hidden_from_above": 0.94, "widest_opening_from_above_Å": 0.9, "widest_opening_with_one_missing_Å": 1.8, "energy_of_adding_the_first_eV": {"r²SCAN+rVV10": -3.16, "rev-vdW-DF2": -2.88, "optB88-vdW": -2.71, "spread": "0.45 eV (14%)"}, "loss_by_H₂": {"equation": "C₆H₉* + H₂ → hexyne + H*", "doubts": ["Some of these results are doubtful; see the notes after them."], "note": "Its top isn't given, as no sound one was located.", "reaction_energy_with_the_by_product_in_the_gas_eV": {"r²SCAN+rVV10": 1.73, "rev-vdW-DF2": 1.53, "optB88-vdW": 1.47, "spread": "0.26 eV (15%)"}, "vibrations": "calculated", "log10_rate_per_molecule_per_second": {"r²SCAN+rVV10": [-13.5, -7.6, -4.6], "rev-vdW-DF2": [-9.5, -5.5, -3.0], "optB88-vdW": [-8.5, -4.9, -2.5], "spread": [5.0, 2.7, 2.1]}, "notes_on_the_results": {"doubts": ["One of its bonds parts where no saddle was located, so its saddle is that of another stage.", "The layer is crowded, in that its weakest molecule gains 1.7 eV less than a lone one in r²SCAN+rVV10. Any one molecule's loss can relieve that, so a fast loss may only thin the layer."]}}}, "SiOCH": {"no_layer": "No layer was built, since by r²SCAN+rVV10 the whole molecule leaves within a second even at 100 °C, and no reaction that was found would leave a lasting product within an hour at 1 kPa and up to 400 °C."}}, "precursor_on_a_full_layer": {"Ru(0001)": {"cell": "1.57 nm², with 175 atoms in the slab and its layer, 2×2 k-points and a cutoff of 510 eV", "not_searched": ["No attack on the inhibitor was searched, since none of the usual sorts suits it and this precursor."], "whole_molecule": {"shortest_distances_Å": {"its H to an inhibitor's H": 2.08}, "height_of_its_Ru_above_the_undisturbed_layer's_highest_heavy_atom_Å": 2.9, "bader_charge_of_the_bound_molecule_e": 0.01, "binding_energy_eV": {"r²SCAN+rVV10": -0.72, "rev-vdW-DF2": -0.61, "optB88-vdW": -0.88, "spread": "0.27 eV (38%)"}, "vibrations": "estimated", "desorption": {"log10_rate_constant_per_second": {"r²SCAN+rVV10": [11.7, "at once", "at once"], "rev-vdW-DF2": [12.9, "at once", "at once"], "optB88-vdW": [9.7, 11.5, 12.7], "spread": [3.2, null, null]}}}, "fastest_reaction_by_r²SCAN+rVV10_at_250_C": {"equation": "Ru(EtCp)(dmpd) → C₁₄H₁₉Ru* + H*, by C–H scission", "doubts": ["Some of these results are doubtful; see the notes after them."], "sort": "scission of one of its C–H bonds", "lengths_at_its_top_Å": {"C–H, parting": 1.77}, "barrier_eV": {"r²SCAN+rVV10": 2.24, "rev-vdW-DF2": 2.42, "optB88-vdW": 2.49, "spread": "0.25 eV (11%)"}, "top_eV": {"r²SCAN+rVV10": 1.52, "rev-vdW-DF2": 1.81, "optB88-vdW": 1.61, "spread": "0.29 eV (19%)"}, "reaction_energy_eV": {"r²SCAN+rVV10": 0.57, "rev-vdW-DF2": 0.77, "optB88-vdW": 0.53, "spread": "0.24 eV (42%)"}, "vibrations": "estimated", "log10_prefactor_per_second_at_250_C": 12.0, "notes_on_the_results": {"doubts": ["By r²SCAN+rVV10 at 250 °C its H could return within a second, so its rate holds only if that H is carried off.", "Its product has a RuC₁₄H₁₉ with no bond to the face or the layer. Whether that would stay wasn't calculated."]}}, "log10_rate_of_the_fastest_reaction_per_site_per_second": {"r²SCAN+rVV10": [-19.2, -16.1, -14.0], "rev-vdW-DF2": [-22.6, -18.9, -16.3], "optB88-vdW": [-20.2, -17.0, -14.7], "spread": [3.4, 2.8, 2.3]}}}, "precursor_on_a_layer_with_one_molecule_missing": {"Ru(0001)": {"cell": "1.57 nm², with 160 atoms in the slab and its layer, 2×2 k-points and a cutoff of 510 eV", "not_searched": ["No attack on the inhibitor was searched, since none of the usual sorts suits it and this precursor."], "whole_molecule": {"shortest_distances_Å": {"its H to an inhibitor's H": 2.08}, "height_of_its_Ru_above_the_undisturbed_layer's_highest_heavy_atom_Å": 3.2, "bader_charge_of_the_bound_molecule_e": 0.0, "binding_energy_eV": {"r²SCAN+rVV10": -0.63, "rev-vdW-DF2": -0.54, "optB88-vdW": -0.8, "spread": "0.26 eV (41%)"}, "vibrations": "estimated", "desorption": {"log10_rate_constant_per_second": {"r²SCAN+rVV10": [12.7, "at once", "at once"], "rev-vdW-DF2": ["at once", "at once", "at once"], "optB88-vdW": [10.7, 12.3, "at once"]}}}, "fastest_reaction_by_r²SCAN+rVV10_at_250_C": {"equation": "Ru(EtCp)(dmpd) → C₁₄H₁₉Ru* + H*, by C–H scission", "doubts": ["Some of these results are doubtful; see the notes after them."], "sort": "scission of one of its C–H bonds", "lengths_at_its_top_Å": {"C–H, parting": 1.55}, "barrier_eV": {"r²SCAN+rVV10": 1.24, "rev-vdW-DF2": 1.49, "optB88-vdW": 1.62, "spread": "0.38 eV (31%)"}, "top_eV": {"r²SCAN+rVV10": 0.6, "rev-vdW-DF2": 0.95, "optB88-vdW": 0.82, "spread": "0.35 eV (58%)"}, "reaction_energy_eV": {"r²SCAN+rVV10": 0.06, "rev-vdW-DF2": 0.43, "optB88-vdW": 0.33, "spread": "0.37 eV"}, "vibrations": "estimated", "log10_prefactor_per_second_at_250_C": 12.1, "notes_on_the_results": {"doubts": ["By r²SCAN+rVV10 at 250 °C its H could return within a second, so its rate holds only if that H is carried off.", "Its saddle wasn't followed down to the reactants and the products."]}}, "log10_rate_of_the_fastest_reaction_per_site_per_second": {"r²SCAN+rVV10": [-8.1, -7.1, -6.4], "rev-vdW-DF2": [-12.2, -10.4, -9.2], "optB88-vdW": [-10.7, -9.2, -8.2], "spread": [4.1, 3.3, 2.8]}}}, "comparison": {"about": "These are calculated steps on ideal slabs, and no forecast of whether or where a film grows, even where the methods agree. A rule that we built on such steps called 22 of 50 published cases of selective deposition rightly (44%), where always saying “no selectivity” gets 25. What follows comes from the same states as the rates above. The precursor's uptake is how often an empty site gains it for at least a second. Where the bound molecule stays that long, every collision is assumed to count, less any that a calculated saddle before that state turns back. Otherwise it's the collisions times the chance of its likeliest reaction that leaves its central atom there. It has a range where a product can fall back or carry that atom off, or where the whole molecule, if it ignored its neighbours, would fill most sites but leaves within a second, as the further step that uses that state up takes a second or no time. Where r²SCAN+rVV10 has a by-product leave within that second, its calculated exit is the further step, and gives no range. By our own criterion the inhibitor stays where a lone molecule takes the layer's form within 100 s at 100 Pa, and then can't return to the gas within a second. A form that loses an H to a metal, or an acidic one to a bare metallic nitride's N or a metal's adsorbed O (whose hop to the metal is assumed), stays instead unless it's over 0.2 eV uphill in free energy, with that H adsorbed or gone as H₂ at 0.1 Pa, and always where we lack the H's energy. The layer is then taken to be complete, unless heat removes one of its molecules, or takes one over the top of a scission on a metal (other than a β hydrogen's), within a second, which may only thin it, and the precursor then has no rate. Nor has it where a form that wouldn't last crosses such a top, or loses one of two fragments other than H, sooner than it returns to the gas. Otherwise, where no form stays the surface is taken to be clean, though a few molecules may still break there, and where only another form does, whose layer wasn't calculated, the precursor has no rate. A layer is full by our own cut-off on what a further molecule gains, and a missing molecule's site is as it was before the inhibitor came. Further bonds, cross-links and reactions of a molecule's leftover ligands are left out, and only a few sorts of loss were searched. A form that has given off a by-product is assumed not to return, though on a hydroxylated oxide it might, by taking a neighbouring OH's proton.", "the_inhibitor's_fate": {"Ru(0001)": {"note": "These leave out its decomposition, which has no calculated rate.", "r²SCAN+rVV10": ["stays unless it decomposes", "stays unless it decomposes", "stays unless it decomposes"], "rev-vdW-DF2": ["stays unless it decomposes", "stays unless it decomposes", "stays unless it decomposes"], "optB88-vdW": ["stays unless it decomposes", "stays unless it decomposes", "stays unless it decomposes"]}, "SiOCH": {"r²SCAN+rVV10": ["reacts too slowly to stay", "reacts too slowly to stay", "reacts too slowly to stay"], "rev-vdW-DF2": ["reacts too slowly to stay", "reacts too slowly to stay", "reacts too slowly to stay"], "optB88-vdW": ["reacts too slowly to stay", "reacts too slowly to stay", "reacts too slowly to stay"], "HSE06-D3(BJ)": ["reacts too slowly to stay", "reacts too slowly to stay", "reacts too slowly to stay"], "ωB97M-V": ["reacts too slowly to stay", "reacts too slowly to stay", "reacts too slowly to stay"]}}, "log10_of_the_precursor's_uptake_on_Ru(0001)_over_that_on_SiOCH": {"without the inhibitor": {"r²SCAN+rVV10": ["11.2 to 12.7", 11.0, 9.5], "rev-vdW-DF2": ["11.8 to 13.3", 10.9, 9.7], "optB88-vdW": ["7.4 to 8.9", 7.7, 6.8], "spread": [4.4, 3.3, 2.9]}}, "at_250_C": {"the inhibitor": "By r²SCAN+rVV10, on Ru(0001) the inhibitor stays unless it decomposes, and on SiOCH it reacts too slowly to stay. On Ru(0001) one more molecule would still lower the free energy, by about 0.1 eV, so a real layer may be denser, and may block better. On Ru(0001) no rate is given for the layer's loss by heat. The film's own surface is like Ru(0001), so in this model further doses of the inhibitor would fare on the film as they do there.", "without the inhibitor": "By r²SCAN+rVV10, on Ru(0001) the precursor binds by 3.2 eV and stays, and is assumed to be taken up at every collision, which is an upper limit, as any barrier on its way in is left out. On Ru(0001) its bound state already has a bond far longer than in the gas, and so is partly reacted. On SiOCH the precursor is taken up by reacting (O–H* + Ru(EtCp)(dmpd) → O–Ru(EtCp)* + Hdmpd), at about 10^-7 s⁻¹. On SiOCH that reaction may have an easier way than the one that is given, so the rate may be too low. Its calculated uptake is at least tenfold faster on Ru(0001) by all 3 methods."}}, "run_times": {"about": "Measured hours of all the calculations that this pair draws on, most of which other records share. A card is a GPU.", "programs": ["dft", "dft", "PET-MAD-S 1.6.0", "simple-dftd3 1.7"], "r²SCAN+rVV10": {"core_hours": 1455.32, "card_hours": 1.88}, "rev-vdW-DF2": {"core_hours": 137.26}, "optB88-vdW": {"core_hours": 135.75}, "HSE06-D3(BJ)": {"core_hours": 2.3, "card_hours": 0.09}, "ωB97M-V": {"core_hours": 9.45, "card_hours": 0.19}, "searches, and other runs": {"core_hours": 442.5, "card_hours": 0.21}}}